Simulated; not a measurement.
{"formula": "Tl3VCl6", "space_group": "P2_1/c", "property": "a calculation that gave no result", "of": {"calculation": "magnetocrystalline anisotropy", "settings": {"functional": "r2SCAN", "self-consistent": false}}, "method": {"name": "magnetocrystalline anisotropy, for the crystal as relaxed in r²SCAN+U+rVV10 (U = 1 eV on V)", "program": "dft"}, "notes": ["The remaining notes are on the crystal's structure and ground state.", "In our tests on five chlorides and bromides, the gap in r²SCAN with a U was up to 1.5 eV too narrow.", "r²SCAN+U+rVV10 can choose the wrong magnetic order, or give one to a crystal that really has none."], "caution": "The crystal's structure or ground state is in some doubt; see the notes after the results.", "structure": {"cell": {"a": 6.808, "b": 8.02, "c": 11.843, "beta": 120.17}, "sites": [["Tl", "2a", 0, 0, 0], ["Tl", "4e", 0.2012, 0.084, 0.7486], ["V", "2d", 0.5, 0, 0.5], ["Cl", "4e", 0.1689, 0.1483, 0.4673], ["Cl", "4e", 0.2944, 0.7422, 0.4362], ["Cl", "4e", 0.4006, 0.0532, 0.2784]], "relaxed_in": "r²SCAN+U+rVV10 (U = 1 eV on V)", "starting_structure": "a calculated one from the Alexandria database"}, "ground_state": {"method": "r²SCAN+U+rVV10", "program": "dft", "energy_above_hull_meV_per_atom": 19, "magnetic_order": "ferromagnetic", "kind_of_order_is_decided_in_this_method": false}, "notes_on_the_results": {"notes": ["The anisotropy is not settled, since second variation comes out unstable, and self-consistent runs alone aren't made for an order of so low a symmetry. The finest k-mesh has 36 points, with a smearing of 0.05 eV. An unstable response may be the method's fault, or the calculated collinear order may be no minimum.", "The remaining notes are on the crystal's structure and ground state.", "The magnetic order is undecided, since the lowest states are too close to rank with confidence.", "The gap depends on the order: in r²SCAN+U+rVV10 and on the same k-points, another state, with opposed spins and no net moment, has a gap that is 0.17 eV wider."]}, "run_times": {"this_calculation": ["r²SCAN single point with force-theorem magnetic anisotropy, stopped by an error, 3 runs (20 atoms, 24 k-points, spin-polarised): 3.3 to 5.8 min each on 16 vCPUs (Intel Xeon), summing to 13 min.", "r²SCAN single point, 2 runs (20 atoms, spin-polarised): 62 s (36 k-points) and 2.1 min (24 k-points) on 16 vCPUs (Intel Xeon).", "pymatgen, Ewald sums of magnetic dipoles: 1 s on 4 vCPUs (AMD EPYC).", "Together these used 4.2 vCPU-hours."]}}